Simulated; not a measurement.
{"formula": "RbMnCoAs2", "space_group": "I-4m2", "property": "relaxed structure and formation energy", "method": {"name": "r²SCAN", "program": "dft", "known_error": "On magnetic metals in our tests, it missed measured formation enthalpies by 0.08 eV per atom and volumes by 2% on average. Its competing phases and elements may have used any of our builds. Put on one zero, their energies agreed within 0.13 meV per atom in nine of ten, but about one magnetic run in fifty ended in another state."}, "notes": ["A learned potential took the relaxation's first steps, and DFT finished it. No distortion of lower symmetry was looked for, except any that an order of spins or orbitals brings, so the crystal may be unstable against one.", "The hull is built from a list of measured and predicted phases of these elements, in the same method. Most of those were relaxed by a learned potential and then loosely by DFT, which in a few left the potential's cell as it was.", "In our tests the cohesive energies of 22 transition metals missed by 0.4 eV per atom on average, and a compound carries its elements' errors in proportion.", "The states at the Fermi level are averaged over about 0.1 eV.", "Our list of phases has no other structure of this formula, so none was compared.", "r²SCAN puts the magnetic metals Cr, Fe and Co too low in energy beside many of their compounds, so one that has been made can seem unstable, most of all where that element is among its competing phases. In our tests, the formation energies of CoSb, Co₂P, Zr₂Co, HfCo₂, FeGe, FeSi and Cr₃Si lay about 0.1 to 0.2 eV per atom above measured ones, but those of Pt's alloys with Cr or Fe (CrPt₃, FePt, FePt₃ and Fe₃Pt) lay about as far below.", "r²SCAN can give a metal moments that are too large, or that the real one lacks, and can choose the wrong order."], "caution": "Some of these results are doubtful; see the notes after them.", "values": {"formation_energy_eV_per_atom": -0.47, "energy_above_hull_meV_per_atom": 19, "cohesive_energy_eV_per_atom": 3.36, "band_gap_eV": 0.0, "states_at_fermi_level_per_eV_per_atom": 0.28, "unenhanced_sommerfeld_coefficient_mJ_per_K2_per_mol_of_atoms": 0.66, "density_g_per_cm3": 5.11, "volume_Å3_per_atom": 22.71, "magnetic_order": "ferrimagnetic", "kind_of_order_is_decided_in_this_method": false, "net_moment_μB_per_formula_unit": 1.12, "dimensions_of_bonding": 3, "is_polar": false, "nearest_neighbours_Å": {"Co–As": 2.41, "Mn–As": 2.41, "Rb–As": 3.59}, "neighbours": {"Rb": "8 As at 3.59 Å [RbAs₈ cube]", "Mn": "4 As at 2.41 Å and 4 Co at 2.80 Å [MnAs₄ tetrahedron]", "Co": "4 As at 2.41 Å and 4 Mn at 2.80 Å [CoAs₄ tetrahedron]", "As": "2 Mn at 2.41 Å, 2 Co at 2.41 Å and 4 Rb at 3.59 Å"}, "shortest_distances_of_other_pairs_Å": {"Rb–Rb": 3.96, "Mn–Mn": 3.96, "Co–Co": 3.96}, "lowest_mixture_of_other_formulas": [{"formula": "RbCo2As2", "space_group": "I4/mmm", "share_of_atoms": 0.5, "formation_energy_eV_per_atom": -0.365, "structure_is_from": "the Materials Project"}, {"formula": "RbMn2As2", "space_group": "I4/mmm", "share_of_atoms": 0.5, "formation_energy_eV_per_atom": -0.614, "structure_is_by_analogy": true}], "energy_above_that_mixture_meV_per_atom": 19}, "structure": {"cell": {"a": 3.964, "c": 14.447}, "sites": [["Rb", "2a", 0, 0, 0], ["Mn", "2c", 0, 0.5, 0.25], ["Co", "2d", 0, 0.5, 0.75], ["As", "4e", 0, 0, 0.345]], "relaxed_in": "r²SCAN", "before_relaxation": {"source": "a calculated one from the Open Quantum Materials Database", "space_group": "I-4m2", "cell": {"a": 3.815, "c": 14.638}, "sites": [["Rb", "2a", 0, 0, 0], ["Mn", "2c", 0, 0.5, 0.25], ["Co", "2d", 0, 0.5, 0.75], ["As", "4e", 0, 0, 0.3451]]}}, "notes_on_the_results": {"notes": ["Through its 4 As, Mn shares edges with 4 Co, and corners with 4 Mn (Mn–As–Mn 111°). Through its 4 As, Co shares edges with 4 Mn, and corners with 4 Co (Co–As–Co 111°). That count leaves out Rb.", "The formation energy is relative to bcc Rb, antiferromagnetic δ-Mn (lower in r²SCAN than its usual form), ferromagnetic fcc Co (lower in r²SCAN than its usual form) and black As (not its usual form).", "The magnetic order is undecided, since the lowest states are too close to rank with confidence.", "It has no gap, as the valence and conduction bands overlap, by at least 0.27 eV."]}, "run_times": {"relaxation_and_ground_state": ["The learned potential PET-OMat, first guess at the structure, which DFT may not use (5 atoms): 13 s on 4 vCPUs (AMD EPYC).", "r²SCAN single point (5 atoms, 100 k-points, spin-polarised): 1.7 min on 4 vCPUs (Intel Xeon).", "r²SCAN single point (20 atoms, 128 k-points, spin-polarised, light settings): 4.2 min on 16 vCPUs (Intel Xeon).", "r²SCAN relaxation (5 atoms, 400 k-points, spin-polarised, 6 steps): 24 s on 16 vCPUs (Intel Xeon).", "r²SCAN single point, 11 runs (spin-polarised): from 15 s (5 atoms, 400 k-points, light settings) to 44 s (5 atoms, 784 k-points) on 4 vCPUs (Intel Xeon), summing to 5.0 min.", "r²SCAN single point, 4 runs (spin-polarised): from 34 s (10 atoms, 288 k-points, light settings) to 83 s (20 atoms, 196 k-points) on 16 vCPUs (Intel Xeon), summing to 3.7 min.", "r²SCAN single point with band energies, 2 runs (5 atoms, 784 k-points, spin-polarised): 30 s (bands at 172 k-points) and 45 s (bands at 625 k-points) on 16 vCPUs (Intel Xeon).", "r²SCAN single point with band energies, 2 runs (5 atoms, 784 k-points, spin-polarised): 54 s (bands at 7 k-points) and 55 s (bands at 19 k-points) on 4 vCPUs (Intel Xeon).", "Together these used 3.2 vCPU-hours."]}}